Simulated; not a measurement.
{"formula": "Ag2Ga2TeSe3", "space_group": "C2", "property": "infrared spectrum", "method": {"name": "r²SCAN+rVV10, from the harmonic vibrations at Γ and the Born charges, with the response to a field in r²SCAN", "program": "dft", "known_error": "In our tests of r²SCAN on 200 measured infrared and Raman lines of 41 crystals, half of the frequencies were within 1.6% and nine in ten within 7%, soft ones worst, but no intensity was compared with a measurement."}, "notes": ["By symmetry, the optical modes are 10A + 11B, seen in both Raman and infrared spectra.", "The lines are at their harmonic, transverse frequencies. Stability away from Γ wasn't calculated. Only some are described one by one, mostly the strongest. Intensities are areas, averaged over directions and for a mole of the formula as it's written. A relative one has the largest as 100. Brackets give the direction of the field that is absorbed. Only the main shares of the kinetic energy are given. A line with no motion named may still stretch bonds.", "The values leave out spin–orbit coupling.", "The remaining notes are on the crystal's structure and ground state.", "r²SCAN+rVV10 puts Cu's and Ag's filled d levels too high, so such a compound's gap is typically 0.6 to 1.1 eV too narrow, and can close."], "caution": "Some of these results are doubtful; see the notes after them.", "structure": {"cell": {"a": 12.649, "b": 6.008, "c": 6.144, "beta": 117.79}, "sites": [["Ag", "4c", 0.1342, 0, 0.8717], ["Ga", "4c", 0.1276, 0.4778, 0.3861], ["Te", "2a", 0, 0.7183, 0], ["Se", "2b", 0, 0.2603, 0.5], ["Se", "4c", 0.2498, 0.2314, 0.2845]], "relaxed_in": "r²SCAN+rVV10", "starting_structure": "a calculated one from the Materials Project"}, "values": {"infrared_active_lines": 21, "strongest_line_cm-1": null}, "ground_state": {"method": "r²SCAN+rVV10", "program": "dft", "energy_above_hull_meV_per_atom": 11, "magnetic_order": "none"}, "notes_on_the_results": {"notes": ["The response to a field didn't converge with the k-points. The DFT code puts the error of ε∞ at 0.78. So the spectrum's numbers are only as calculated, and none but the number of lines counts as a value.", "Of the other modes, the infrared spectrum allows those at 24, 53, 55, 75, 78, 121, 130, 148, 166, 185 and 238 cm⁻¹.", "The second strongest line, at 239 cm⁻¹, is 83% as strong as the strongest, so a small error could make them change places.", "The Born charges, as means over directions and each element's atoms, are 1.16 for Ag, 2.69 for Ga, −1.52 for Te and −2.06 for Se.", "The lowest frequency is too near zero to tell whether the crystal would distort, since for such a vibration a real one under 20 cm⁻¹ can't be told from an imaginary one.", "The highest longitudinal wave lies at 261 cm⁻¹."]}, "run_times": {"this_property": ["r²SCAN+rVV10 finite-difference Γ-point phonons with their ground state (8 atoms, 120 k-points): 12 min on 16 vCPUs (AMD EPYC).", "r²SCAN DFPT permittivity and Born charges with their ground state (8 atoms, 120 k-points, 384-point k-mesh for the field's response in a reduced basis): 8.6 min on 16 vCPUs (AMD EPYC).", "r²SCAN DFPT permittivity and Born charges with their ground state (8 atoms, 432 k-points, 2,464-point k-mesh for the field's response in a reduced basis): 15 min on 32 vCPUs (AMD EPYC).", "Together these used 14 vCPU-hours."]}}